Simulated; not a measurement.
{"formula": "MnGeO", "space_group": "P1", "property": "electric field gradients and quadrupole couplings", "method": {"name": "r²SCAN", "program": "dft", "known_error": "In our tests on 74 crystals, none a known magnet or with a U, 83 quadrupole couplings lay typically 10% from the measured ones, but small ones can be far off, and in four salts with nearly degenerate d orbitals Fe's Mössbauer splittings were mostly 1.6 to 3 times too large."}, "notes": ["The gradients are for atoms at rest. Vzz is the tensor's principal value of largest size. A coupling is the size of eQVzz/h, for the isotope's tabulated quadrupole moment Q (Stone, IAEA, INDC(NDS)-0833, 2021). A site's number counts its element's sites in the structure's order.", "The gradients are those of the magnetic state, whose order, uneven filling of the orbitals or slight distortion can give a site a gradient or an asymmetry that the structure's symmetry forbids. Where it makes a site's atoms differ, the largest is given. An NQR line leaves out the hyperfine field of that order, which would split it.", "The remaining notes are on the crystal's structure and ground state.", "Without a U, r²SCAN can turn an insulating oxide or halide with moments into a metal.", "r²SCAN can give a metal moments that are too large, or that the real one lacks, and can choose the wrong order.", "r²SCAN's large moments on Mn made several metals' volumes over 5% too large in our tests."], "caution": "Some of these results are doubtful; see the notes after them.", "structure": {"cell": {"a": 2.945, "b": 5.106, "c": 6.546, "alpha": 112.67, "beta": 99.1, "gamma": 91.04}, "sites": [["Mn", "1a", 0, 0, 0], ["Mn", "1a", 0.3852, 0.3589, 0.7649], ["Ge", "1a", 0.3426, 0.6729, 0.4607], ["Ge", "1a", 0.6706, 0.1334, 0.3837], ["O", "1a", 0.4252, 0.7816, 0.7818], ["O", "1a", 0.9596, 0.3628, 0.9523]], "relaxed_in": "r²SCAN", "starting_structure": "a calculated one from the Alexandria database"}, "values": {"sites": {"Mn1": {"Vzz_1e21_V_per_m2": -1.57, "asymmetry": 0.05, "Vzz_axis": "at 46° to its shortest bond (to O)", "isotope": "55Mn", "quadrupole_coupling_size_MHz": 12.5, "highest_NQR_line_MHz": 3.75}, "Mn2": {"Vzz_1e21_V_per_m2": -4.66, "asymmetry": 0.99, "isotope": "55Mn", "quadrupole_coupling_size_MHz": 37.2, "highest_NQR_line_MHz": 9.85}, "Ge1": {"Vzz_1e21_V_per_m2": 4.36, "asymmetry": 0.18, "isotope": "73Ge", "quadrupole_coupling_size_MHz": 20.7, "highest_NQR_line_MHz": 3.44}, "Ge2": {"Vzz_1e21_V_per_m2": -18.6, "asymmetry": 0.11, "isotope": "73Ge", "quadrupole_coupling_size_MHz": 88.3, "highest_NQR_line_MHz": 14.7}, "O1": {"Vzz_1e21_V_per_m2": 5.92, "asymmetry": 0.27, "isotope": "17O", "quadrupole_coupling_size_MHz": 3.67, "highest_NQR_line_MHz": 1.08}, "O2": {"Vzz_1e21_V_per_m2": -2.03, "asymmetry": 0.5, "isotope": "17O", "quadrupole_coupling_size_MHz": 1.26, "highest_NQR_line_MHz": 0.361}}}, "ground_state": {"method": "r²SCAN", "program": "dft", "energy_above_hull_meV_per_atom": 291, "magnetic_order": "antiferromagnetic", "kind_of_order_is_decided_in_this_method": false}, "notes_on_the_results": {"notes": ["By Löwdin's projections, Mn1's d orbitals hold 5.32 electrons, and dxy + dx²−y² − (dxz + dyz)/2 − dz² is 0.00, with z along the axis of Vzz; Mn2's d orbitals hold 5.34 electrons, and dxy + dx²−y² − (dxz + dyz)/2 − dz² is +0.01, with z along the axis of Vzz. These counts move charge from anions to cations, so they compare only between sites with like neighbours, and to about 0.03 electron. A positive imbalance makes Vzz more positive, but uneven p orbitals, which aren't counted, often outweigh it.", "At Ge1, Ge2, O1 and O2, a coarser mesh of k-points may change the gradient by up to a quarter, or by 0.04 × 10²¹ V/m² where it is small.", "Where the asymmetry is near 1, Vzz's sign and axis say little.", "The remaining notes are on the crystal's structure and ground state.", "The crystal's relaxation began in space group Pm with 6 atoms in the primitive cell, and didn't keep that symmetry.", "Another structure of this formula, one from Alexandria in space group Imm2, lies 10 meV per atom below the crystal.", "The magnetic order is undecided, since the lowest states are too close to rank with confidence."]}, "run_times": {"this_property": ["r²SCAN single point with electric field gradients, 2 runs (12 atoms, spin-polarised): 2.5 min (576 k-points) and 5.4 min (1,210 k-points) on 16 vCPUs (Intel Xeon).", "r²SCAN single point (12 atoms, 567 k-points, spin-polarised): 5.0 min on 16 vCPUs (Intel Xeon).", "Together these used 3.4 vCPU-hours."]}}